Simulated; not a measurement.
{"formula": "Bi2Cu2ScO4Se2", "space_group": "I4/mmm", "property": "plasma frequency and Fermi velocity", "method": {"name": "r²SCAN+rVV10", "program": "The DFT code and BoltzTraP2 26.3.1", "known_error": "In our tests on 28 metals, its plasma frequencies missed the measured ones by 13% in the median and were mostly too high, most of all in the magnets Fe and FeSn, at 1.7 and 2.6 times the measured."}, "notes": ["BoltzTraP2 interpolated the bands from 273 irreducible k-points. The sums over the Fermi surface are at 300 K, without spin–orbit coupling. The plasma frequency is Drude's, unscreened. All electrons are taken to have one mean free path λ, which isn't calculated. Correlations that make electrons heavier are left out.", "The remaining notes are on the crystal's structure and ground state.", "r²SCAN binds monovalent Cu in oxides too weakly against divalent Cu and the metal, by about 0.1 eV for each Cu atom in our test against measurement. So it makes Cu₂O unstable against CuO and Cu, though the real one is stable."], "values": {"plasma_frequency_eV": 1.88, "rms_fermi_velocity_1e5_m_per_s": 3.45, "resistivity_times_mean_free_path_1e-16_ohm_m2": 49.0, "lowest_plasma_frequency_eV": 0.47, "highest_plasma_frequency_eV": 2.28, "resistivity_times_mean_free_path_along_best_axis_1e-16_ohm_m2": 33.4, "resistivity_times_mean_free_path_along_worst_axis_1e-16_ohm_m2": 699}, "structure": {"cell": {"a": 3.767, "c": 24.535}, "sites": [["Bi", "4e", 0, 0, 0.4014], ["Cu", "4d", 0, 0.5, 0.25], ["Sc", "2a", 0, 0, 0], ["O", "8g", 0, 0.5, 0.0517], ["Se", "4e", 0, 0, 0.1873]], "relaxed_in": "r²SCAN+rVV10", "starting_structure": "a calculated one from the Alexandria database"}, "ground_state": {"method": "r²SCAN+rVV10", "program": "dft", "energy_above_hull_meV_per_atom": 8, "magnetic_order": "none"}, "notes_on_the_results": {"notes": ["The plasma frequency is 2.28 eV in the ab plane and 0.47 along c, with a root mean square of 1.88. On their own k-mesh, these sums have 0.18 states per eV and atom at the Fermi level.", "The resistivity times λ is 33.4 × 10⁻¹⁶ Ω m² in the ab plane and 699 along c, with a harmonic mean of 49.0.", "The remaining notes are on the crystal's structure and ground state.", "The ground state's Fermi level lies about 0.3 eV below a gap of about 0.9 eV, with 1 hole between them for every 11 atoms."]}, "run_times": {"this_property": ["r²SCAN+rVV10 single point with band energies, 5 runs (11 atoms, 256 k-points): from 6 s (bands at 65 k-points) to 21 s (bands at 320 k-points) on 16 vCPUs (AMD EPYC), summing to 72 s.", "BoltzTraP2, band interpolation and Boltzmann transport, 3 runs (11 atoms, 3 bands): from 2 s (65 irreducible k-points) to 3 s (273 irreducible k-points) on 4 vCPUs (AMD EPYC), summing to 7 s.", "Together these used 20 vCPU-minutes."]}}